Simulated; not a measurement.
{"formula": "LaNiZnN", "space_group": "P4/nmm", "property": "relaxed structure and formation energy", "method": {"name": "r²SCAN", "program": "dft", "known_error": "On compounds other than oxides and halides in our tests, it missed measured formation enthalpies by 0.06 eV per atom and volumes by 1.6% on average. Its competing phases and elements may have used any of our builds. Put on one zero, their energies agreed within 0.13 meV per atom in nine of ten, but about one magnetic run in fifty ended in another state."}, "notes": ["A learned potential took the relaxation's first steps, and DFT finished it. No distortion of lower symmetry was looked for, except any that an order of spins or orbitals brings, so the crystal may be unstable against one.", "The hull is built from a list of measured and predicted phases of these elements, in the same method. Most of those were relaxed by a learned potential and then loosely by DFT, which in a few left the potential's cell as it was.", "In our tests the cohesive energies of 22 transition metals missed by 0.4 eV per atom on average, and a compound carries its elements' errors in proportion.", "The states at the Fermi level are averaged over about 0.1 eV.", "Our list of phases has no other structure of this formula, so none was compared."], "structure": {"origin_choice": 2, "cell": {"a": 3.851, "c": 8.695}, "sites": [["La", "2c", 0.25, 0.25, 0.3504], ["Ni", "2c", 0.25, 0.25, 0.8329], ["Zn", "2a", 0.75, 0.25, 0], ["N", "2c", 0.25, 0.25, 0.6257]], "relaxed_in": "r²SCAN", "before_relaxation": {"source": "a calculated one from the Alexandria database", "space_group": "P4/nmm", "origin_choice": 2, "cell": {"a": 3.867, "c": 8.787}, "sites": [["La", "2c", 0.25, 0.25, 0.352], ["Ni", "2c", 0.25, 0.25, 0.8286], ["Zn", "2a", 0.75, 0.25, 0], ["N", "2c", 0.25, 0.25, 0.6221]]}}, "values": {"formation_energy_eV_per_atom": -0.83, "energy_above_hull_meV_per_atom": 62, "cohesive_energy_eV_per_atom": 4.54, "band_gap_eV": 0.0, "states_at_fermi_level_per_eV_per_atom": 0.2, "unenhanced_sommerfeld_coefficient_mJ_per_K2_per_mol_of_atoms": 0.48, "density_g_per_cm3": 7.13, "volume_Å3_per_atom": 16.12, "magnetic_order": "none", "dimensions_of_bonding": 3, "is_polar": false, "nearest_neighbours_Å": {"Ni–N": 1.8, "La–N": 2.39, "Ni–Zn": 2.41}, "neighbours": {"La": "5 N (1 at 2.39 and 4 at 2.73 Å), 4 Ni at 3.16 Å, 4 Zn at 3.60 Å and 8 La (4 at 3.77 and 4 at 3.85 Å)", "Ni": "1 N at 1.80 Å, 4 Zn at 2.41 Å and 4 La at 3.16 Å", "Zn": "4 Ni at 2.41 Å and 4 Zn at 2.72 Å", "N": "1 Ni at 1.80 Å and 5 La (1 at 2.39 and 4 at 2.73 Å) [NNiLa₅ octahedron, uneven bonds, angles 86 to 94°]"}, "shortest_distances_of_other_pairs_Å": {"Ni–Ni": 3.85}, "lowest_mixture_of_other_formulas": [{"formula": "LaN", "space_group": "I4mm", "share_of_atoms": 0.5, "formation_energy_eV_per_atom": -1.531, "structure_is_from": "our own calculations"}, {"formula": "NiZn", "space_group": "P4/mmm", "share_of_atoms": 0.5, "formation_energy_eV_per_atom": -0.254, "structure_is_from": "the Materials Project"}], "energy_above_that_mixture_meV_per_atom": 62}, "notes_on_the_results": {"notes": ["Through its 5 N, La shares edges with 8 La, and corners with 4 La (La–N–La 171°). That count leaves out Ni and Zn.", "The formation energy is relative to double hcp La, ferromagnetic fcc Ni, hcp Zn and N₂ molecules.", "The LaN in the mixture lies 12 meV per atom below a measured form, which is in space group Fm-3m (COD 1537959).", "No lower state came from starting with parallel spins.", "Its electrons could fill whole bands, but these overlap the next by at least 1.56 eV."]}, "run_times": {"relaxation_and_ground_state": ["The learned potential PET-OMat, first guess at the structure, which DFT may not use (8 atoms): 9 s on 4 vCPUs (AMD EPYC).", "r²SCAN single point, 5 runs (8 atoms): from 9 s (256 k-points, light settings) to 15 s (648 k-points) on 4 vCPUs (AMD EPYC), summing to 58 s.", "r²SCAN relaxation (8 atoms, 294 k-points, 5 steps): 13 s on 4 vCPUs (AMD EPYC).", "r²SCAN single point with band energies (8 atoms, 384 k-points, bands at 164 k-points): 18 s on 4 vCPUs (AMD EPYC).", "Together these used 6.5 vCPU-minutes."]}}